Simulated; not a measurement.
{"formula": "Sr2CaMgSe4", "space_group": "P2/m", "property": "infrared spectrum", "method": {"name": "r²SCAN+rVV10, from the harmonic vibrations at Γ and the Born charges, with the response to a field in r²SCAN", "program": "dft", "known_error": "In our tests of r²SCAN on 200 measured infrared and Raman lines of 41 crystals, half of the frequencies were within 1.6% and nine in ten within 7%, soft ones worst, but no intensity was compared with a measurement."}, "notes": ["By symmetry, the optical modes are 4Ag + 2Bg, seen in Raman spectra alone; and 5Au + 10Bu, seen in infrared spectra alone.", "Only a few kinds of bond are examined in naming a mode's motion, so it may also stretch others.", "The lines are at their harmonic, transverse frequencies. Stability away from Γ wasn't calculated. Intensities are areas, averaged over directions and for a mole of the formula as it's written. A relative one has the largest as 100, and is null where symmetry forbids the line. Brackets give the direction of the field that is absorbed. Only the main shares of the kinetic energy are given.", "The remaining notes are on the crystal's structure and ground state.", "The gap in r²SCAN+rVV10 is typically 20 to 30% too narrow, by our tests."], "values": {"infrared_active_lines": 15, "strongest_line_cm-1": 137, "its_intensity_km_per_mol": 425, "total_intensity_km_per_mol": 2336, "highest_polar_longitudinal_frequency_cm-1": 272, "lines": [{"frequency_cm-1": 72, "symmetry": "Bu (⊥ b)", "relative_intensity": 0, "raman_active": false, "kinetic_energy": "Se 49%, Sr 45%"}, {"frequency_cm-1": 75, "symmetry": "Au (∥ b)", "relative_intensity": 0, "raman_active": false, "kinetic_energy": "Se 51%, Sr 43%"}, {"frequency_cm-1": 98, "symmetry": "Ag", "relative_intensity": null, "raman_active": true, "kinetic_energy": "Se 100%"}, {"frequency_cm-1": 99, "symmetry": "Bg", "relative_intensity": null, "raman_active": true, "kinetic_energy": "Se 100%"}, {"frequency_cm-1": 108, "symmetry": "Bu (⊥ b)", "relative_intensity": 5, "raman_active": false, "kinetic_energy": "Sr 51%, Se 40%"}, {"frequency_cm-1": 112, "symmetry": "Au (∥ b)", "relative_intensity": 1, "raman_active": false, "kinetic_energy": "Mg 51%, Sr 41%", "motion": "stretches Mg–Se"}, {"frequency_cm-1": 121, "symmetry": "Bu (⊥ b)", "relative_intensity": 10, "raman_active": false, "kinetic_energy": "Sr 61%, Se 18%"}, {"frequency_cm-1": 132, "symmetry": "Bu (⊥ b)", "relative_intensity": 63, "raman_active": false, "kinetic_energy": "Se 48%, Sr 44%"}, {"frequency_cm-1": 134, "symmetry": "Au (∥ b)", "relative_intensity": 61, "raman_active": false, "kinetic_energy": "Sr 44%, Mg 20%, Se 18%", "motion": "stretches Mg–Se"}, {"frequency_cm-1": 136, "symmetry": "Bg", "relative_intensity": null, "raman_active": true, "kinetic_energy": "Se 100%"}, {"frequency_cm-1": 137, "symmetry": "Bu (⊥ b)", "relative_intensity": 100, "raman_active": false, "kinetic_energy": "Mg 52%, Sr 26%, Se 19%", "motion": "stretches Mg–Se"}, {"frequency_cm-1": 137, "symmetry": "Ag", "relative_intensity": null, "raman_active": true, "kinetic_energy": "Se 100%"}, {"frequency_cm-1": 139, "symmetry": "Au (∥ b)", "relative_intensity": 57, "raman_active": false, "kinetic_energy": "Sr 35%, Se 32%, Mg 24%", "motion": "stretches Mg–Se"}, {"frequency_cm-1": 146, "symmetry": "Bu (⊥ b)", "relative_intensity": 44, "raman_active": false, "kinetic_energy": "Se 29%, Mg 28%, Ca 24%"}, {"frequency_cm-1": 152, "symmetry": "Ag", "relative_intensity": null, "raman_active": true, "kinetic_energy": "Se 100%"}, {"frequency_cm-1": 169, "symmetry": "Ag", "relative_intensity": null, "raman_active": true, "kinetic_energy": "Se 100%"}, {"frequency_cm-1": 176, "symmetry": "Bu (⊥ b)", "relative_intensity": 34, "raman_active": false, "kinetic_energy": "Sr 41%, Se 38%"}, {"frequency_cm-1": 193, "symmetry": "Bu (⊥ b)", "relative_intensity": 63, "raman_active": false, "kinetic_energy": "Se 40%, Ca 26%, Sr 22%", "motion": "stretches Ca–Se"}, {"frequency_cm-1": 193, "symmetry": "Au (∥ b)", "relative_intensity": 69, "raman_active": false, "kinetic_energy": "Ca 61%, Se 33%", "motion": "stretches Ca–Se"}, {"frequency_cm-1": 233, "symmetry": "Bu (⊥ b)", "relative_intensity": 0, "raman_active": false, "kinetic_energy": "Ca 50%, Mg 33%, Sr 16%", "motion": "stretches Ca–Se"}, {"frequency_cm-1": 240, "symmetry": "Bu (⊥ b)", "relative_intensity": 42, "raman_active": false, "kinetic_energy": "Ca 52%, Mg 31%", "motion": "stretches Ca–Se"}]}, "structure": {"cell": {"a": 7.32, "b": 4.219, "c": 7.316, "beta": 109.53}, "sites": [["Sr", "1a", 0, 0, 0], ["Sr", "1f", 0, 0.5, 0.5], ["Ca", "1e", 0.5, 0.5, 0], ["Mg", "1g", 0.5, 0, 0.5], ["Se", "2m", 0.2692, 0, 0.7489], ["Se", "2n", 0.2759, 0.5, 0.2671]], "relaxed_in": "r²SCAN+rVV10", "starting_structure": "a calculated one from the Alexandria database"}, "ground_state": {"method": "r²SCAN+rVV10", "program": "dft", "energy_above_hull_meV_per_atom": 49, "magnetic_order": "none"}, "notes_on_the_results": {"notes": ["The Born charges, as means over directions and each element's atoms, are 2.37 for Sr, 2.28 for Ca, 2.48 for Mg and −2.38 for Se."]}, "run_times": {"this_property": ["r²SCAN+rVV10 finite-difference Γ-point phonons with their ground state (8 atoms, 80 k-points): 41 s on 16 vCPUs (AMD EPYC).", "r²SCAN DFPT permittivity and Born charges with their ground state (8 atoms, 80 k-points, further k-points of its own for the field's response): 40 s on 16 vCPUs (AMD EPYC).", "Together these used 22 vCPU-minutes."]}}